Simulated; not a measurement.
{"formula": "AgPtPS2", "space_group": "Cmc2_1", "property": "refractive index and optical absorption", "method": {"name": "r²SCAN by independent particles, moved to HSE06's gap, without excitons, local fields, phonons or spin–orbit coupling", "program": "dft", "known_error": "In our tests on 54 crystals with direct gaps over 1.2 eV, it missed the refractive index measured below the gap by 3% on average, while Abbe numbers were about a quarter too high, and absorption near the edge was often only half the measured."}, "notes": ["If p, d or f levels of Pt form a band edge, spin–orbit coupling mixes them, which can brighten a weak or forbidden transition, though not one that parity forbids, and can shrink the spread between polarisations.", "The onsets share the error of HSE06's gap. In our tests on nine compounds of Pd, Pt or Ir without moments, none an oxide, fluoride or chloride, HSE06 missed the measured gap by 0.3 eV on average, either way.", "Coordinates of k are in the reciprocal axes of the conventional cell.", "The remaining notes are on the crystal's structure and ground state.", "r²SCAN puts Cu's and Ag's filled d levels too high, so such a compound's gap is typically 0.6 to 1.1 eV too narrow, and can close."], "caution": "Some of these results are doubtful; see the notes after them.", "structure": {"cell": {"a": 3.687, "b": 17.321, "c": 5.755}, "sites": [["Ag", "4a", 0, 0.0349, 0], ["Pt", "4a", 0, 0.311, 0.0117], ["P", "4a", 0, 0.2682, 0.4057], ["S", "4a", 0, 0.1011, 0.6066], ["S", "4a", 0, 0.3645, 0.6268]], "relaxed_in": "r²SCAN", "starting_structure": "a calculated one, made by putting other elements into a structure from the Materials Project or the Crystallography Open Database and relaxing it with the learned potential PET-OMat"}, "values": {"refractive_index_at_long_wavelengths": 3.57, "electronic_permittivity": 12.7, "refractive_index_at_589_nm": 3.91, "refractive_index_at_589_nm_by_polarisation": {"along a": 3.79, "along b": 4.32, "along c": 3.6}, "birefringence_at_long_wavelengths": 0.054, "birefringence_at_589_nm": 0.727, "abbe_number": null, "onset_of_direct_absorption_at_1_per_μm_eV": 1.35, "onset_above_band_gap_eV": 0.44, "onset_of_direct_absorption_at_10_per_μm_eV": 1.63, "direct_absorption_at_589_nm_per_μm": 26, "efficiency_of_an_ideal_solar_cell_0.5_μm_thick_by_direct_absorption_percent": 19.1}, "ground_state": {"method": "r²SCAN", "program": "dft", "energy_above_hull_meV_per_atom": 10, "magnetic_order": "none"}, "notes_on_the_results": {"notes": ["Every transition is moved up by 0.51 eV, which makes the least direct gap 1.32 eV, as in HSE06. The band gap in HSE06 is 0.91 eV, and without phonons nothing is absorbed between the two.", "The transition across r²SCAN's least direct gap, at a point near k = (0, 1, 0.34), is weak: its Kane energy 2|p|²/m is 0.86 eV, as a mean over polarisations (2.6 along a, 0.00 along b and 0.00 along c). The first transition at that point whose mean Kane energy is 1 eV or more lies 0.45 eV higher.", "Some polarisation reaches 1 per μm at 1.32 eV, and at 1.60 eV all of them do, a spread of 0.28 eV. By axis, it is first reached at 1.32 eV along a, 1.60 eV along b and 1.50 eV along c.", "Up to 8 eV, the mean ε₂, smoothed, has a peak of 14 at 3.6 eV.", "Light of 589 nm lies above the direct gap, so the index there is the real part of a complex one, which we haven't tested and which can change fast with the wavelength. The mean index doesn't rise from 656 nm to 486, where it is 4.23 and 3.96, so it has no Abbe number.", "Sunlight (AM1.5G) offers 52.1 mA/cm² above the band gap of 0.91 eV, of which a film 500 nm thick on a mirror, with no reflection at its front, absorbs 33.9 by direct transitions. With only the radiative loss of a perfect absorber with that gap, a film's efficiency would be 19.1%. With so indirect a gap a real film also absorbs with a phonon's help, as silicon does, and could be far more efficient.", "Spin–orbit coupling, which is left out, widens the least direct gap by 0.05 eV, and may move the onsets by as much."]}, "run_times": {"this_property": ["HSE06 single point with band energies (10 atoms, 135 k-points, bands at 11 k-points): 67 s on 16 vCPUs (AMD EPYC).", "HSE06 single point (10 atoms, 135 k-points): 72 s on 16 vCPUs (AMD EPYC).", "r²SCAN single point with independent-particle optics, 2 runs (10 atoms, 200 k-points): 26 s (1 k-point for the optics, 25 empty bands) and 5.5 min (47 empty bands) on 4 vCPUs (AMD EPYC).", "Together these used 61 vCPU-minutes."]}}